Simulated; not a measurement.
{"formula": "RbCuBr2F", "space_group": "P2_1/m", "property": "orbital make-up of the electronic states", "method": {"name": "r²SCAN+U+rVV10 (U = 3 eV on Cu), with Löwdin's projections of the states", "program": "our DFT code", "known_error": "In our tests on eleven compounds of Cr to Ni, VASP's U, which acts on other orbitals than our DFT code's, gave the d states 1 to 9 points more of the valence edge, in one made the lowest empty state another band's, and moved the d states' centre up by up to 0.4 eV and the anion's p down by up to 0.6 in the five where those were compared, while another choice of orbitals often changes a share by 10 to 60% of itself."}, "notes": ["Our DFT code projects the states on free atoms' orbitals, made orthogonal by Löwdin's method, and our own script averages over energy, so counts and shares are approximate.", "A shell's centre is the mean energy of the middle 80% of its filled states, over all its element's atoms, and its marks are the means around their 10% and 90% points. Its count includes its share of the bonds, so a formally empty shell has one too.", "What a shell has below the lowest energy that is counted, as in the 2s bands of N, O and F, is left out, so its count can be short.", "Energies are from the valence-band top, and states are counted down to −12 eV, or −17 for Rb 4p. A shell may have gaps between its marks, so its centre is a mean and needn't be a level. Weight in a distant band can pull a mark far out, and the centre too.", "The U lowers the filled states of the shell that it acts on and raises the empty ones, so these figures depend on its size.", "The shares of the highest filled and the lowest empty state are means over any states that are degenerate with them. Those within 0.3 eV can differ, since a flatter band nearby can outweigh that state.", "The rest of the states lies in shells that aren't named, such as most elements' outer s, or in no orbital, as between the atoms. Most metals' empty p shells aren't projected on, so their neighbours' counts and shares take in part of that weight.", "These states are calculated without spin–orbit coupling, which would split Br 4p and Rb 4p.", "The remaining notes are on the crystal's structure and ground state.", "In our tests on five chlorides and bromides, the gap in r²SCAN with a U was up to 1.5 eV too narrow. We have tested no fluoride, whose gap may be several eV too narrow.", "r²SCAN+U+rVV10 can choose the wrong magnetic order, or give one to a crystal that really has none."], "caution": "The crystal's structure or ground state is in some doubt; see the notes after the results.", "values": {"filled_shells": {"Rb 4p": {"electrons_per_atom": 6.0, "centre_eV": -8.88, "lower_mark_eV": -9.0, "upper_mark_eV": -8.8}, "Cu 3d": {"electrons_per_atom": 9.3, "centre_eV": -3.64, "lower_mark_eV": -4.9, "upper_mark_eV": -1.9}, "Br 4p": {"electrons_per_atom": 5.5, "centre_eV": -1.56, "lower_mark_eV": -3.6, "upper_mark_eV": -0.4}, "F 2p": {"electrons_per_atom": 5.7, "centre_eV": -3.09, "lower_mark_eV": -4.8, "upper_mark_eV": -1.7}}, "shares_within_0.3_eV_of_the_valence_band_top_percent": {"Br 4p": 85, "Cu 3d": 10, "F 2p": 3, "the rest": 2}, "shares_within_0.3_eV_of_the_conduction_band_bottom_percent": {"Cu 3d": 57, "Br 4p": 31, "F 2p": 8, "the rest": 4}, "shares_of_the_highest_filled_state_percent": {"Br 4p": 82, "Cu 3d": 16, "the rest": 1}, "shares_of_the_lowest_empty_state_percent": {"Cu 3d": 57, "Br 4p": 30, "F 2p": 6, "the rest": 6}}, "structure": {"cell": {"a": 7.301, "b": 4.262, "c": 8.212, "beta": 107.03}, "sites": [["Rb", "2e", 0.1109, 0.25, 0.3178], ["Cu", "2e", 0.3767, 0.25, 0.79], ["Br", "2e", 0.6012, 0.25, 0.3715], ["Br", "2e", 0.7005, 0.25, 0.956], ["F", "2e", 0.1152, 0.25, 0.6913]], "relaxed_in": "r²SCAN+U+rVV10 (U = 3 eV on Cu)", "starting_structure": "a calculated one from the Alexandria database"}, "ground_state": {"method": "r²SCAN+U+rVV10", "program": "our DFT code", "energy_above_hull_meV_per_atom": 49, "magnetic_order": "antiferromagnetic"}, "notes_on_the_results": {"notes": ["The highest energy at which Rb 4p holds most of the states is −8.71 eV, and the next band begins 2.80 eV above that.", "The remaining notes are on the crystal's structure and ground state.", "The crystal's relaxation moved far from the starting structure.", "The electrons with a U may settle in several states, and this is the lowest that a search found in this cell."]}, "run_times": {"this_property": ["Our DFT code, r²SCAN+U+rVV10 single point with density of states (20 atoms, 72 k-points, 416-point k-mesh for the density of states, spin-polarised): 3.0 min on 16 vCPUs (Intel Xeon)."]}}